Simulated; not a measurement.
{"formula": "Y3ScAl8", "space_group": "P3m1", "property": "Bader charges", "method": {"name": "r²SCAN, with Bader's analysis of the density", "program": "our DFT code", "known_error": "In our tests on over 100 crystals, our DFT code's and VASP's mean charges of an element differed by 0.01 e in the median, and by about 0.3 e at most, in perchlorates, where our DFT code's match a calculation with all the electrons."}, "notes": ["Sites are numbered by element in the order of the structure's list, and are given only where an element's atoms differ by 0.05 e or more.", "A Bader charge is not an oxidation state: in a salt it's usually smaller, and in an alloy it also counts how the atoms share the space.", "Our own script averages the atoms' charges, and gives any maximum of the density on a bond between two like atoms of a non-metal or metalloid to those atoms.", "Electrons between the atoms, as in an electride, count as an atom's unless the density has a maximum there."], "caution": "The crystal's structure or ground state is in some doubt; see the notes after the results.", "values": {"mean_charges_e": {"Y": 1.38, "Sc": 1.36, "Al": -0.69}, "charges_of_unlike_sites_e": {"Al1": -0.61, "Al2": -0.55, "Al3": -0.71, "Al4": -0.74}, "mean_basin_volumes_Å3": {"Y": 16.9, "Sc": 13.4, "Al": 21.5}}, "structure": {"cell": {"a": 5.479, "c": 9.08}, "sites": [["Y", "1a", 0, 0, 0], ["Y", "1a", 0, 0, 0.3674], ["Y", "1b", "1/3", "2/3", 0.5048], ["Sc", "1b", "1/3", "2/3", 0.8678], ["Al", "1c", "2/3", "1/3", 0.4372], ["Al", "1c", "2/3", "1/3", 0.9347], ["Al", "3d", 0.4963, 0.5037, 0.1825], ["Al", "3d", 0.8368, 0.1632, 0.6894]], "relaxed_in": "r²SCAN", "starting_structure": "a calculated one from the Alexandria database"}, "ground_state": {"method": "r²SCAN", "program": "our DFT code", "energy_above_hull_meV_per_atom": 20, "magnetic_order": "none"}, "notes_on_the_results": {"notes": ["The remaining notes are on the crystal's structure and ground state.", "Another structure of this formula, one from Alexandria in space group R3m, lies 13 meV per atom below the crystal."]}, "run_times": {"this_property": ["Our DFT code, r²SCAN single point with Bader charges (12 atoms, 450 k-points): 33 s on 4 vCPUs (AMD EPYC)."]}}